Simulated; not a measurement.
{"formula": "Au5GeSb4", "space_group": "I4/mmm", "property": "orbital make-up of the electronic states", "method": {"name": "r²SCAN, with Löwdin's projections of the states", "program": "our DFT code", "known_error": "In our tests on 61 crystals, our DFT code and VASP agreed within 0.05 eV on a centre and 1 point on a share nine times in ten, but another choice of orbitals often changes a share by 10 to 60% of itself, and typically moves a centre by 0.1 eV, or by 0.3 for an early metal's d and 0.7 for a metal's p."}, "notes": ["Our DFT code projects the states on free atoms' orbitals, made orthogonal by Löwdin's method, and our own script averages over energy, so counts and shares are approximate.", "A shell's centre is the mean energy of the middle 80% of its filled states, over all its element's atoms, and its marks are the means around their 10% and 90% points. Its count includes its share of the bonds, so a formally empty shell has one too.", "Energies are from the Fermi level, and states are counted down to −12 eV, or −17 for Ge 4s, Ge 4p, Sb 5s and Sb 5p. A shell may have gaps between its marks, so its centre is a mean and needn't be a level. Weight in a distant band can pull a mark far out, and the centre too.", "Densities of states are of both spins, and are converged to about 5%, except beside narrow peaks and in dips. Those at the Fermi level are averaged over about 0.1 eV, so beside a steep edge they take in its tail.", "The rest of the states lies in shells that aren't named, such as most elements' outer s, or in no orbital, as between the atoms. Most metals' empty p shells aren't projected on, so their neighbours' counts and shares take in part of that weight.", "These states are calculated without spin–orbit coupling, which would split Au 5d and Sb 5p."], "values": {"filled_shells": {"Au 5d": {"electrons_per_atom": 9.6, "centre_eV": -4.89, "lower_mark_eV": -6.0, "upper_mark_eV": -3.5}, "Ge 4s": {"electrons_per_atom": 1.8, "centre_eV": -8.05, "lower_mark_eV": -9.8, "upper_mark_eV": -2.1}, "Ge 4p": {"electrons_per_atom": 2.6, "centre_eV": -3.34, "lower_mark_eV": -6.3, "upper_mark_eV": -0.4}, "Sb 5s": {"electrons_per_atom": 1.8, "centre_eV": -9.35, "lower_mark_eV": -11.2, "upper_mark_eV": -2.7}, "Sb 5p": {"electrons_per_atom": 3.4, "centre_eV": -3.55, "lower_mark_eV": -6.5, "upper_mark_eV": -0.5}}, "states_at_the_fermi_level_per_eV_per_atom": 0.46, "mean_states_per_eV_per_atom_in_ranges_from_the_fermi_level": {"−1.5 to 0 eV": 0.45, "−0.3 to 0 eV": 0.45, "0 to 0.3 eV": 0.47, "0 to 1.5 eV": 0.45}, "shares_at_the_fermi_level_percent": {"Sb 5p": 56, "Ge 4p": 14, "Au 5d": 13, "Sb 5s": 3, "Ge 4s": 1, "the rest": 12}, "states_at_the_fermi_level_per_eV_per_atom_of_its_element": {"Au 5d": 0.12, "Ge 4s": 0.042, "Ge 4p": 0.65, "Sb 5s": 0.039, "Sb 5p": 0.64}}, "structure": {"cell": {"a": 3.998, "c": 28.167}, "sites": [["Au", "2a", 0, 0, 0], ["Au", "4e", 0, 0, 0.1997], ["Au", "4e", 0, 0, 0.404], ["Ge", "2b", 0, 0, 0.5], ["Sb", "4e", 0, 0, 0.098], ["Sb", "4e", 0, 0, 0.3003]], "relaxed_in": "r²SCAN", "starting_structure": "a calculated one from the Alexandria database"}, "ground_state": {"method": "r²SCAN", "program": "our DFT code", "energy_above_hull_meV_per_atom": 69, "magnetic_order": "none"}, "notes_on_the_results": {"notes": ["Within 1.5 eV of the Fermi level the density of states, per eV and atom and averaged over about 0.1 eV, is highest (0.49) at −1.05 eV. Within 1.5 eV of the Fermi level it is lowest (0.41) at the upper end of that range.", "The remaining notes are on the crystal's structure and ground state.", "The crystal's relaxation began in space group C2/m with 10 atoms in the primitive cell, and ended within 0.03 Å of the higher symmetry of space group I4/mmm."]}, "run_times": {"this_property": ["Our DFT code, r²SCAN single point with density of states (10 atoms, 243 k-points, 1,445-point k-mesh for the density of states): 45 s on 16 vCPUs (AMD EPYC)."]}}